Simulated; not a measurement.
{"formula": "BaAu3In3", "space_group": "Pmmn", "property": "pair of antisites", "of": {"defect": "Au and In on each other's sites", "charge": 0}, "method": {"name": "r²SCAN supercell, relaxed in a fixed cell", "program": "dft", "known_error": "It wasn't checked against measurement; in our tests larger cells changed it by up to 0.52 eV, and may change it by more where the two atoms aren't neighbours or leave their sites."}, "notes": ["Two nearby atoms of unlike elements, from among Au, Ba and In, were exchanged in a supercell of 56 atoms that repeats every 12.2 Å, and all atoms were relaxed in the fixed cell.", "An element's sites are numbered in the order in which the structure lists them.", "The values leave out spin–orbit coupling."], "structure": {"origin_choice": 2, "cell": {"a": 4.652, "b": 7.889, "c": 9.254}, "sites": [["Ba", "2a", 0.25, 0.25, 0.2309], ["Au", "2b", 0.25, 0.75, 0.4473], ["Au", "4e", 0.25, 0.025, 0.9107], ["In", "2b", 0.25, 0.75, 0.1307], ["In", "4e", 0.25, 0.0551, 0.6131]], "relaxed_in": "r²SCAN", "starting_structure": "a calculated one, made by putting other elements into a structure from the Materials Project or the Crystallography Open Database and relaxing it with the learned potential PET-OMat"}, "values": {"energy_to_exchange_two_nearby_atoms_eV": 0.56}, "ground_state": {"method": "r²SCAN", "program": "dft", "energy_above_hull_meV_per_atom": 0, "magnetic_order": "none"}, "notes_on_the_results": {"notes": ["The cheapest pair that stays exchanged is Au2–In2 (2.76 Å), whose exchange takes 0.56 eV.", "The mean distance to the atoms that were nearest to each site goes from 2.90 to 3.01 Å with In on Au2's site (3 Au and 3 In, which end at 2.78 to 3.42 Å) and from 2.88 to 2.89 Å with Au on In2's site (3 Au and 2 In, which end at 2.78 to 2.95 Å). Those atoms are each site's nearest before the swap, and needn't be so afterwards. The only distance that shortens by 0.4 Å or more, to under 3.6 Å, is Au–In, from 3.55 to 3.04 Å.", "The final run's finer k-points raised the swap's energy by 0.10 eV, which is included. A learned potential (PET-OMat) gave DFT its first guesses, and found no other low minimum by pushing the atoms around this pair, leaving aside any in which it goes back. Also relaxed: Au2–In1 (2.95 Å), 0.33 eV higher; Au2–In1 (2.98 Å), 0.39 eV higher; Au1–In2 (2.84 Å), 0.49 eV higher; Au1–In2 (2.85 Å), 0.49 eV higher; Au1–In1 (2.93 Å), 0.83 eV higher; Au2–Ba (6.54 Å), 2.87 eV higher; Au2–Ba (6.31 Å), 2.91 eV higher; Au2–Ba (5.79 Å), 2.93 eV higher. Part of that comparison is only on the relaxation's coarser k-points. Au2–Ba (3.44 Å), Au2–Ba (3.45 Å), Au1–Ba (3.78 Å) and Au1–Ba (4.42 Å) don't count, since on relaxing one of the two atoms goes back to its own site. Further pairs were relaxed only with that potential, which puts Ba–In1 (4.05 Å), Ba–In1 (4.07 Å), Ba–In2 (3.65 Å) and Ba–In2 (3.86 Å) higher, though it can misrank them."]}, "run_times": {"this_property": ["The learned potential PET-OMat, relaxations of a supercell with an antisite pair, 2 runs (56 atoms): 61 s (13 defect positions) and 70 s (4 defect positions) on 16 vCPUs.", "r²SCAN relaxation in a fixed cell, 15 runs (56 atoms, 16 k-points): from 37 s (4 steps) to 6.5 min (27 steps) on 16 vCPUs, summing to 32 min.", "r²SCAN single point, 5 runs: from 17 s (14 atoms, 500 k-points) to 13 min (56 atoms, 5×5×5 k-mesh) on 16 vCPUs, summing to 24 min.", "r²SCAN single point (14 atoms, 64 k-points): 11 s on 4 vCPUs (AMD EPYC).", "Together these used 16 vCPU-hours.", "Its runs, timed or not, include those on the perfect crystal."]}}